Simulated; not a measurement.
{"formula": "SrTe2F10", "space_group": "C2/c", "property": "Bader charges", "method": {"name": "r²SCAN+rVV10, with Bader's analysis of the density", "program": "our DFT code", "known_error": "In our tests on over 100 crystals, our DFT code's and VASP's mean charges of an element differed by 0.01 e in the median, and by about 0.3 e at most, in perchlorates, where our DFT code's match a calculation with all the electrons."}, "notes": ["A Bader charge is not an oxidation state: in a salt it's usually smaller, and in an alloy it also counts how the atoms share the space.", "Our own script averages the atoms' charges, and gives any maximum of the density on a bond between two like atoms of a non-metal or metalloid to those atoms.", "The values leave out spin–orbit coupling.", "The remaining notes are on the crystal's structure and ground state.", "The gap of a halide in r²SCAN+rVV10 is typically 25 to 35% too narrow, by our tests."], "values": {"mean_charges_e": {"Sr": 1.79, "Te": 2.8, "F": -0.74}, "mean_basin_volumes_Å3": {"Sr": 16.7, "Te": 14.8, "F": 13.3}}, "structure": {"cell": {"a": 16.938, "b": 4.642, "c": 9.758, "beta": 110.91}, "sites": [["Sr", "4e", 0, 0.0509, 0.25], ["Te", "8f", 0.1578, 0.4648, 0.5598], ["F", "8f", 0.0587, 0.251, 0.5502], ["F", "8f", 0.0692, 0.4181, 0.8636], ["F", "8f", 0.1055, 0.2657, 0.1567], ["F", "8f", 0.1653, 0.1006, 0.4532], ["F", "8f", 0.2019, 0.2629, 0.7459]], "relaxed_in": "r²SCAN+rVV10", "starting_structure": "a calculated one from the Open Quantum Materials Database"}, "ground_state": {"method": "r²SCAN+rVV10", "program": "our DFT code", "energy_above_hull_meV_per_atom": 0, "magnetic_order": "none"}, "run_times": {"this_property": ["Our DFT code, r²SCAN+rVV10 single point with Bader charges (26 atoms, 108 k-points): 21 s on 16 vCPUs (AMD EPYC)."]}}